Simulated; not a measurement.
{"material": "amorphous Si₆₆Ba₁₈Al₁₆ oxynitride with 59% N", "nominal_atomic_percent": {"Al": 6.83, "Ba": 7.68, "N": 33.83, "O": 23.51, "Si": 28.16}, "how_its_cells_were_made": "The learned potential PET-MAD-S 1.6 cooled 6 melts of about 102 atoms (starting temperature 3900 to 4300 K) at 85 to 95 K/ps, with its pressure corrected to DFT's, to 45% of their starting temperature, and then to 300 K in a few ps. VASP, in r²SCAN+rVV10 without spin, then relaxed each glass's atoms and volume at 0 K. Springs kept the hot anions from pairing. So fast a quench leaves more disorder than a real glass has, and the composition may really crystallise or unmix.", "cell": "Number 6 of 6. One cell's values scatter about the glass's.", "atoms_in_the_cell": {"Al": 7, "Ba": 8, "N": 35, "O": 24, "Si": 29}, "structure": {"method": "A learned potential's quench, last relaxed in r²SCAN+rVV10 by our DFT code.", "cubic_cell_side_angstrom": 11.186, "positions_angstrom": {"Al": [[0.39, 6.21, 5.05], [4.6, 5.79, 6.78], [4.55, 2.91, 5.13], [3.59, 2.81, 10.37], [6.54, 7.09, 4.87], [0.55, 9.82, 8.2], [6.44, 9.9, 4.6]], "Ba": [[6.6, 7.31, 10.57], [3.09, 0.54, 2.56], [9.78, 4.1, 7.16], [6.26, 2.89, 8.48], [1.6, 1.39, 6.86], [8.81, 0.99, 5.09], [8.17, 5.17, 2.43], [0.78, 7.49, 1.83]], "N": [[3.53, 3.38, 3.66], [9.17, 0.3, 1.36], [10.91, 5.31, 0.48], [7.25, 8.57, 5.64], [4.04, 4.7, 10.39], [7.69, 2.57, 0.76], [6.12, 3.35, 4.07], [4.68, 0.73, 8.28], [6.43, 7.65, 3.04], [6.44, 11.0, 6.14], [0.27, 2.89, 8.89], [0.14, 8.23, 9.09], [4.24, 9.37, 9.67], [5.18, 4.12, 6.44], [9.12, 7.18, 10.65], [4.77, 6.67, 5.25], [0.41, 0.52, 11.03], [2.3, 9.65, 0.54], [9.4, 2.7, 3.07], [8.47, 4.46, 10.02], [1.82, 5.62, 9.0], [10.11, 2.61, 0.24], [2.42, 5.11, 1.61], [4.08, 9.72, 6.76], [2.04, 10.31, 4.57], [4.26, 6.89, 8.24], [0.83, 3.59, 2.69], [8.55, 1.58, 9.28], [1.67, 3.19, 11.01], [2.0, 10.68, 8.94], [3.58, 7.03, 11.05], [2.06, 5.65, 4.39], [5.2, 5.02, 1.79], [4.7, 9.64, 3.95], [7.65, 10.2, 3.27]], "O": [[5.25, 2.23, 10.68], [3.2, 0.75, 10.64], [0.39, 6.42, 6.8], [11.09, 2.53, 5.19], [4.82, 8.91, 1.2], [6.39, 0.25, 0.98], [3.57, 7.44, 2.96], [6.25, 8.79, 8.12], [10.46, 4.95, 4.45], [10.68, 9.23, 0.5], [9.13, 7.57, 2.78], [7.73, 9.13, 1.06], [0.49, 9.4, 6.55], [2.61, 8.05, 5.36], [2.92, 3.05, 8.7], [5.13, 2.21, 1.98], [10.44, 5.72, 8.94], [7.7, 3.11, 6.23], [4.18, 1.24, 5.65], [10.64, 0.07, 8.1], [7.38, 5.57, 5.21], [0.25, 7.89, 4.4], [8.36, 10.28, 7.76], [9.4, 10.16, 10.05]], "Si": [[6.16, 1.86, 0.76], [4.91, 8.39, 2.75], [7.66, 10.67, 1.64], [3.91, 5.45, 0.78], [4.59, 8.63, 8.12], [3.4, 6.09, 9.58], [10.1, 8.44, 10.29], [2.27, 4.41, 3.2], [6.68, 4.11, 5.46], [0.95, 4.3, 1.05], [3.32, 6.78, 4.46], [1.61, 3.88, 9.27], [9.18, 2.06, 1.56], [3.7, 11.01, 9.23], [10.23, 10.78, 0.27], [3.63, 8.75, 0.02], [8.69, 2.85, 10.46], [9.73, 5.58, 10.44], [5.04, 3.68, 2.79], [1.83, 10.85, 10.66], [7.88, 8.51, 2.65], [3.47, 9.55, 5.14], [9.15, 0.12, 8.75], [7.12, 9.58, 6.95], [10.75, 3.4, 3.84], [0.26, 2.21, 10.48], [1.11, 9.01, 5.16], [4.89, 0.17, 6.73], [0.47, 6.63, 8.41]]}}, "density": {"method": "The volume that VASP's r²SCAN+rVV10 gave after the learned potential's quench.", "known_error": "It was 4% from the measured density (root mean square) in 45 oxide glasses and dense films.", "g_per_cm3": 3.53}, "thermal_conductivity": {"method": "Calculated by the harmonic theory of Allen and Feldman, in r²SCAN+rVV10 without spin, by our plane-wave PAW DFT code. That relaxed the cell's atoms again at its volume, to 0.003 eV/Å, and found its force constants by perturbation theory, at 500 eV and Γ. They were interpolated to 4×4×4 wavevectors, with the long-ranged forces of the Born charges. A mode's diffusivity sums its couplings to the others by the heat flux, and we gave that sum's delta function a Gaussian's standard deviation of 1.5 meV, which is four spacings of the lower half of the modes. The modes have Bose–Einstein statistics, and the structure is frozen at every temperature. Anharmonicity, the long free paths of sound waves, any electrons' heat and a film's interfaces are left out.", "known_error": "It usually reads low, and it failed its check on films. For about 55 bulk oxide glasses at room temperature, it gave a median 0.8 of the measured value, and 0.65 to 1.1 for eight in ten. About a quarter of those were measured as diffusivities, which we multiplied by our own heat capacities. For 19 oxide and nitride films the median was 0.8 too, but that range was 0.5 to 1.6, and it predicted the changes between one laboratory's films no better than assuming none. In–Zn and In–Ga–Zn oxides read 0.45 to 0.75, and no oxide of Hf or Zr could be checked. Other temperatures are nearly unchecked, and the cold values can be much lower still, as Si₃N₄'s was at 100 K.", "at_300_k_w_per_m_k": 0.791, "along_x_y_and_z_at_300_k_w_per_m_k": [0.658, 0.918, 0.797], "by_temperature_w_per_m_k": {"100 K": 0.332, "150 K": 0.501, "200 K": 0.627, "250 K": 0.721, "300 K": 0.791, "400 K": 0.886, "500 K": 0.944, "600 K": 0.981}}, "dielectric_response": {"method": "Perturbation theory in r²SCAN+rVV10 by our DFT code, on a shifted 2×2×2 mesh, with the ions' part from the harmonic modes at Γ. One soft mode can dominate that part in a cell.", "known_error": "These weren't themselves checked against measurements. In 356 oxide cells both constants were a median 2% above those of a method in VASP, whose static constant erred by about 25% against measured oxides. That one was 1.6 to 1.8 times too high for five of nine films with much La or Zr, and only 0.4 to 0.6 of the four highest measured constants, those of Nb₂O₅, SrTa₂O₆, LaLuO₃ and a bismuth borate.", "electronic_dielectric_constant": 3.43, "static_dielectric_constant": 9.61, "mean_born_charges_e": {"Al": 2.63, "Ba": 2.74, "N": -2.3, "O": -1.98, "Si": 3.03}}, "run_times": ["r²SCAN+rVV10 relaxation, perturbation theory with a field and Allen–Feldman sums in our DFT code (103 atoms): 457 s on 16 vCPUs (AMD EPYC)."]}